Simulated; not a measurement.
{"formula": "K2SnF6·H2O", "space_group": "Fddd", "property": "relaxed structure and formation energy", "method": {"name": "r²SCAN", "program": "dft", "known_error": "On oxides and halides in our tests, it missed measured formation enthalpies by 0.07 eV per atom and volumes by 1% on average. Its competing phases and elements may have used any of our builds. Put on one zero, their energies agreed within 0.13 meV per atom in nine of ten, but about one magnetic run in fifty ended in another state."}, "notes": ["The values with spin–orbit coupling rest on a further run, with no atom moved. All the others leave it out.", "The hull is built from a list of measured and predicted phases of these elements, in the same method. Most of those were relaxed by a learned potential and then loosely by DFT, which in a few left the potential's cell as it was.", "A label such as K1 counts that element's sites, in the structure's order.", "A real form can lie above another if it is made at high pressure or temperature. DFT can also misrank two forms, as r²SCAN puts rutile above anatase, and hcp Co above bcc.", "The gap of a halide in r²SCAN is typically 25 to 35% too narrow, by our tests."], "structure": {"origin_choice": 2, "cell": {"a": 12.348, "b": 13.267, "c": 17.606}, "sites": [["K", "16e", 0.3425, 0.125, 0.125], ["K", "16g", 0.125, 0.125, 0.4989], ["Sn", "16f", 0.125, 0.4053, 0.125], ["O", "16g", 0.125, 0.125, 0.0273], ["H", "32h", 0.12, 0.0668, 0.0599], ["F", "32h", 0.0166, 0.296, 0.1267], ["F", "32h", 0.0158, 0.0125, 0.6368], ["F", "32h", 0.0983, 0.3358, 0.7357]], "relaxed_in": "r²SCAN", "before_relaxation": {"source": "a calculated one from the Materials Project", "space_group": "Fddd", "origin_choice": 2, "cell": {"a": 12.464, "b": 13.552, "c": 17.994}, "sites": [["K", "16e", 0.3387, 0.125, 0.125], ["K", "16g", 0.125, 0.125, 0.5015], ["Sn", "16f", 0.125, 0.4063, 0.125], ["O", "16g", 0.125, 0.125, 0.0197], ["H", "32h", 0.1241, 0.067, 0.0518], ["F", "32h", 0.0142, 0.2992, 0.1242], ["F", "32h", 0.0155, 0.014, 0.6336], ["F", "32h", 0.1036, 0.3345, 0.7353]]}}, "values": {"formation_energy_eV_per_atom": -2.461, "energy_above_hull_meV_per_atom": 42, "cohesive_energy_eV_per_atom": 3.94, "band_gap_eV": 5.18, "gap_is_direct": true, "least_direct_gap_eV": 5.18, "density_g_per_cm3": 3.03, "volume_Å3_per_atom": 15.02, "magnetic_order": "none", "formation_energy_with_spin_orbit_eV_per_atom": -2.459, "band_gap_with_spin_orbit_eV": 5.19, "least_direct_gap_with_spin_orbit_eV": 5.19, "dimensions_of_bonding": 3, "is_polar": false, "nearest_neighbours_Å": {"O–H": 0.96, "Sn–F": 1.97, "K–F": 2.61}, "neighbours": {"K1": "6 F (2 at 2.61, 2 at 2.62 and 2 at 2.64 Å) and 2 O at 3.19 Å", "K2": "12 F at 2.82 to 3.47 Å [distorted KF₁₂ cuboctahedron]", "Sn": "6 F (4 at 1.97 and 2 at 1.98 Å) [SnF₆ octahedron, angles 85 to 98°]", "O": "2 H at 0.96 Å (107° apart) and 2 K at 3.19 Å (K–O–K 115°)", "H": "1 O at 0.96 Å, facing 1 F at 2.26 Å (O–H···F 149°)", "F1": "1 Sn at 1.97 Å and 2 K at 2.64 and 3.01 Å", "F2": "1 Sn at 1.97 Å and 4 K at 2.62 to 3.47 Å", "F3": "1 Sn at 1.98 Å and 3 K (1 at 2.61, 1 at 2.82 and 1 at 2.83 Å)"}, "shortest_distances_of_other_pairs_Å": {"K–Sn": 3.66, "K–K": 3.99}, "lowest_mixture_of_other_formulas": [{"formula": "K2SnF6", "space_group": "P-3m1", "share_of_atoms": 0.75, "formation_energy_eV_per_atom": -2.989, "structure_is_from": "the Materials Project"}, {"formula": "H2O", "space_group": "Cmc2_1", "share_of_atoms": 0.25, "formation_energy_eV_per_atom": -1.045, "structure_is_from": "the Materials Project"}], "energy_above_that_mixture_meV_per_atom": 42}, "measured": ["Measured on K2SnF6(H2O) (α (monoclinic)): density 3.053 g/cm³ (single crystal, specific gravity).", "Measured on K2SnF6(H2O) (monoclinic): density 3.053 g/cm³.", "Measured on K2SnF6(H2O) (phase not stated): density 3.05 g/cm³."], "notes_on_the_results": {"notes": ["DFT reaches this structure both by itself and after a learned potential has taken the relaxation's first steps. No distortion of lower symmetry was looked for, except any that an order of spins or orbitals brings, so the crystal may be unstable against one.", "The formation energy is relative to bcc K, grey Sn, O₂ molecules, H₂ molecules and F₂ molecules.", "Another structure of this formula, one from the Materials Project in space group C2/c, lies 34 meV per atom below the crystal. That structure has a formation energy of −2.496 eV per atom and 14.5 Å³ per atom, and is listed with 48 atoms in its primitive cell. On its own mesh of k-points, that structure's gap is 5.3 eV in r²SCAN.", "The relaxed crystal is itself among the listed phases, one from the Materials Project, and the Materials Project or the COD lists a sample in its space group.", "No moments survive from a start with parallel spins.", "The band gap is direct, at Γ."]}, "run_times": {"relaxation_and_ground_state": ["The learned potential PET-MAD, first guess at the structure, which DFT may not use (48 atoms): 24 s on 4 vCPUs (AMD EPYC).", "r²SCAN single point, 2 runs (48 atoms, 16 k-points, spin-polarised): 15 to 16 s each on 16 vCPUs (AMD EPYC).", "r²SCAN single point (48 atoms, 16 k-points): 26 s on 4 vCPUs (AMD EPYC).", "r²SCAN relaxation, 3 runs (48 atoms): from 18 s (16 k-points, 6 steps) to 33 s (16 k-points, 8 steps) on 16 vCPUs (AMD EPYC), summing to 72 s.", "r²SCAN single point with band energies, 2 runs (48 atoms, 16 k-points): 10 s (bands at 5 k-points) and 43 s (bands at 42 k-points) on 16 vCPUs.", "r²SCAN+SOC single point with band energies (48 atoms, 16 k-points, bands at 11 k-points): 34 s on 16 vCPUs (AMD EPYC).", "Together these used 54 vCPU-minutes."]}}